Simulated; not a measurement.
{"fragment": "C2H2", "formula": "C2H2", "covered_by": "CO*, 4 in the cell, or 4.4 a nm²", "face": "CoAl(110)", "about": "Part of a network of reactions for the thermal atomic layer deposition of CoAl on itself. The slab was cut from the crystal at rev-vdW-DF2's lattice (a = 2.839 Å), and is 6.2 Å thick, with its lowest 50% of atoms held and Al and Co outermost. It's the face that NiAl and RhAl have lowest in rev-vdW-DF2, and its surface energy is 5% above that of CoAl's own lowest, (210), at the middle of the film's range of chemical potentials. In rev-vdW-DF2's tests of this slab with Cl, CO and an adatom, a finer k-mesh than the energies' moved an energy of adsorption by up to 0.02 eV (0.8%), a wider cell (where the site was the same) by 0.006 eV (0.3%), and more held layers by 0.04 eV (1.9%), where the percentages are of those energies' mean size. The clean slab has no moment in rev-vdW-DF2, but r²SCAN+rVV10 has a magnetic state that is 41 meV an atom lower, which isn't used.", "method": "Plane-wave PAW DFT in our DFT code. rev-vdW-DF2 made the structures and vibrations, from starts that learned potentials proposed, and r²SCAN+rVV10, optB88-vdW and RPBE are single points on those structures. optB88-vdW is close kin to rev-vdW-DF2, so their agreement shows little. RPBE has no dispersion, so it binds large fragments too weakly, to the slab and to each other. A star marks what is adsorbed. Energies are electronic, with no zero-point energy unless they say so. PET-MAD ran with D3 dispersion. The slab is Al32Co32, with its lowest 32 atoms held, in a cell of 0.91 nm² by 22.5 Å, with a dipole correction. Its k-mesh is 2×2 shifted for structures and 3×3 shifted for energies, which are extrapolated from a Gaussian smearing of 0.2 eV. Each energy had a search for lower electronic states. rev-vdW-DF2's also tested for a magnet, and the other methods have spin only where it found one. In a bond or a structure the slab's atoms are marked (s) and the layer's (l), and z is from the slab's highest atom under the layer alone. Atoms count as bonded within 1.22 times the sum of their covalent radii plus 0.1 Å, and hollows of different stacking aren't told apart. Wavenumbers are with the slab held still, so by the reduced mass the stretch of a bond to one of its atoms is too low, by up to about half where that atom is much the lighter. The layer is held still too, so the stretch of a heavy atom's bond to one of its light atoms can be several times too low. The layer's copies are spectators, and whatever the equation names is added to them. Every structure has that same count, which stay whole on the slab but are arranged anew, and its energy is taken against the layer alone, as its own search arranged it, which needn't be the lowest way. What is added can squeeze the spectators into the rest of a small cell, which can cost more than on a wide face at this coverage. Only a metal atom that is added, bare or in a complex, may bond to spectators, and not if one of its ligands is their like. Any other bond to one counts as another species, and so as another step. Whether such a layer would form, or last at a process's temperature, isn't tested here.", "the_layer_alone_in_rev-vdW-DF2": {"copies_by_their_bonds": {"C to 1 Co": 4}}, "known_errors": ["Against 9 binding energies of H, O and small molecules on Ru, Rh and Ir, derived from measurements, the mean absolute error was 0.33 eV (29% of the mean size) in rev-vdW-DF2, 0.49 (43%) in r²SCAN+rVV10, 0.33 (29%) in optB88-vdW and 0.29 (25%) in RPBE. In rev-vdW-DF2, all of them were too strong. RPBE's error is mostly that of NH₃ and two alkanes, which it binds too weakly or not at all. In rev-vdW-DF2, 7 differences between them of over 0.2 eV (0.61 on average) were 25% off, and 100% had the right sign. So rev-vdW-DF2 missed our pass mark (0.2 eV and 25%, with differences under 50% off and 85% right in sign). Trends between faces are barely tested. No measured case had a halogen, a precursor or a large ligand, or was on Mo or a compound.", "That check is of clean faces. Among spectators only two values were checked, water's binding among O on Ru and CO's barrier to burning among O on Rh (with 0.44 of a layer, against the measured 0.5), and the mean absolute error was 0.18 eV (20% of the mean size) in rev-vdW-DF2, 0.33 (37%) in r²SCAN+rVV10, 0.18 (21%) in optB88-vdW and 0.27 (30%) in RPBE. These are too few for a pass.", "A lower arrangement may exist. A fragment that is no step's reactant has seldom had such a start.", "Of 161 random states and tops on covered faces, a search twice as long from another seed found one lower by over 0.1 eV for 29 (18%), by 1.12 eV at most, and only a higher one for 25. It found one for 1 of the 2 that had none.", "In 14 random cases with no spin in the narrower cells, VASP's r²SCAN+rVV10 gave the saddles' heights over their two ends within 0.008 eV of this program's on average (1.0% of their mean size), and 0.04 eV at worst."], "search": "The learned potential PET-MAD relaxed 72 starts, and then 32 changes to the lowest. Another learned potential relaxed the lowest again. DFT relaxed 4 of the proposed structures.", "reaction": "C2H2(g) → C2H2*", "its_energy_eV": {"covered": {"rev-vdW-DF2": -2.98, "r²SCAN+rVV10": -3.43, "optB88-vdW": -2.85, "RPBE": -2.21, "range": "1.22 eV, 43% of their mean size (0.58 eV without RPBE)", "signs": "agree"}, "clean": {"rev-vdW-DF2": -3.06, "r²SCAN+rVV10": -3.48, "optB88-vdW": -2.9, "RPBE": -2.31}}, "rise_from_the_clean_face_eV": {"rev-vdW-DF2": 0.08, "r²SCAN+rVV10": 0.05, "optB88-vdW": 0.05, "RPBE": 0.1, "range": "0.05 eV, of values near zero (0.03 eV without RPBE)", "signs": "agree"}, "in_rev-vdW-DF2": {"bonded": "C to 1 Al and 2 Co (×2)", "bonded_on_the_clean_face": "C to 1 Al and 2 Co (×2)", "bonds_to_the_slab_Å": {"C1–Co(s)": [2.02, 2.05], "C1–Al(s)": [2.06], "C3–Co(s)": [2.04, 2.05], "C3–Al(s)": [2.05]}, "own_bonds_Å": {"C1–H2": 1.1, "C1–C3": 1.38, "C3–H4": 1.1}, "bader_charge_e": -1.27, "bader_charges_e": {"C1": -0.72, "H2": 0.09, "C3": -0.73, "H4": 0.09}, "work_function_eV": {"the_layer_alone": 5.67, "with_it": 5.33}, "moment_of_the_cell_μB": 0.19, "wavenumbers_cm-1": "280 312 341 468 485 748 831 922 1098 1318 2978 2993", "to_the_nearest_spectators_Å": ["C1–C(l) 3.54", "C3–C(l) 3.55", "C3–C(l) 3.75"], "structure_Å": "C1 0.00 0.00 1.39; H2 0.49 -0.34 2.31; C3 -1.13 0.78 1.39; H4 -1.62 1.13 2.32; Al(s) 1.16 -0.86 -0.08; Co(s) 0.20 1.44 -0.02; Co(s) -1.31 -0.66 -0.03; Al(s) -2.29 1.62 -0.09; C(l) 3.37 -1.04 1.69; C(l) -4.60 1.50 1.72; C(l) -2.79 4.14 1.68"}, "doubts": ["Some of these results are doubtful; see the notes after them."], "notes_on_the_results": {"doubts": ["C2H2* has a moment, but r²SCAN+rVV10 would make the whole slab a magnet. So that method ran without spin, and its energy includes rev-vdW-DF2's change with spin, of -0.00 eV.", "The layer alone had the program's warning on its electronic state: unconfirmed nonmagnetic state."]}, "run_times": ["a search for a fragment's layers with the learned potential PET-MAD (92 atoms): 2,304 s on 16 vCPUs (AMD EPYC).", "anneals by molecular dynamics, and relaxations with a learned potential, and not DFT (72 atoms): 112 s on one shared H100.", "relaxations with a learned potential, and not DFT, 2 runs (72 to 76 atoms): 2 s each on one shared H100.", "rev-vdW-DF2 relaxation of a slab in our DFT code, 8 runs (72 to 76 atoms): 40 to 248 s each on 16 vCPUs (AMD EPYC, Intel Xeon).", "rev-vdW-DF2 single point on a slab in our DFT code, with a search for lower electronic states, 4 runs (72 to 76 atoms): 22 to 1,048 s each on 16 vCPUs (AMD EPYC).", "a search for a fragment's poses with the learned potential PET-MAD (68 atoms): 142 s on 16 vCPUs (AMD EPYC).", "a search for a fragment's poses among spectators with the learned potential PET-MAD (76 atoms): 180 s on 16 vCPUs (AMD EPYC).", "r²SCAN+rVV10 single point on a slab in our DFT code, with a search for lower electronic states, 2 runs (72 to 76 atoms): 110 to 111 s each on 16 vCPUs (AMD EPYC, Intel Xeon).", "optB88-vdW single point on a slab in our DFT code, with a search for lower electronic states, 2 runs (72 to 76 atoms): 27 to 330 s each on 16 vCPUs (AMD EPYC).", "RPBE single point on a slab in our DFT code, with a search for lower electronic states, 2 runs (72 to 76 atoms): 20 to 541 s each on 16 vCPUs (AMD EPYC).", "rev-vdW-DF2 force constants of an adsorbate by finite differences in our DFT code (76 atoms): 301 s on 16 vCPUs (AMD EPYC)."]}